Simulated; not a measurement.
{"formula": "Fe12NiGe3", "space_group": "Pm-3m", "property": "magnetic ground state among collinear orders", "method": {"name": "r²SCAN", "program": "dft", "known_error": "On metals of V to Ni other than oxides and halides in our tests, it told rightly whether a magnet has a net moment or is an antiferromagnet in 82 of 96, made strong magnets' net moments 14% too large on average, and gave moments to 13 of 22 that have no magnetic order. Its competing phases and elements may have used any of our builds. Put on one zero, their energies agreed within 0.13 meV per atom in nine of ten, but about one magnetic run in fifty ended in another state."}, "notes": ["The moments are spins alone, and a site's is that within a sphere whose radius is about 0.4 of its atom's shortest bond.", "A label such as Fe1 counts that element's sites, in the structure's order.", "Moments that are too large can reverse the polarisation's sign, as they do in iron.", "r²SCAN puts the magnetic metals Cr, Fe and Co too low in energy beside many of their compounds, so one that has been made can seem unstable, most of all where that element is among its competing phases.", "In our tests r²SCAN made most magnetic metals' net moments too large, a few by over half. A weak moment can be several times too large, and even a large one may not be real."], "caution": "Some of these results are doubtful; see the notes after them.", "structure": {"cell": {"a": 5.767}, "sites": [["Fe", "1a", 0, 0, 0], ["Fe", "3d", 0.5, 0, 0], ["Fe", "8g", 0.2473, 0.2473, 0.2473], ["Ni", "1b", 0.5, 0.5, 0.5], ["Ge", "3c", 0, 0.5, 0.5]], "relaxed_in": "r²SCAN", "starting_structure": "a calculated one, made by putting other elements into a structure from the Materials Project or the Crystallography Open Database and relaxing it with the learned potential PET-OMat"}, "values": {"magnetic_order": "ferromagnetic", "kind_of_order_is_decided_in_this_method": true, "net_moment_μB_per_formula_unit": 31.36, "magnetisation_T": 1.91, "site_moments_μB": {"Fe1": 2.89, "Fe2": 2.71, "Fe3": 2.66, "Ni": 0.54, "Ge": -0.08}, "spin_polarisation_at_fermi_level_percent": -46, "list_of_orders": [{"order": "parallel spins", "energy_meV_per_magnetic_atom": 0}, {"order": "spins opposed in none of the Fe1–Fe3 pairs at 2.47 Å, 1/6 of the Fe2–Fe3 pairs at 2.49 Å and 1/6 of the Fe1–Fe2 pairs at 2.88 Å", "energy_meV_per_magnetic_atom": 39}, {"order": "spins opposed in 1/4 of the Fe1–Fe3 pairs at 2.47 Å, 1/4 of the Fe2–Fe3 pairs at 2.49 Å and 1/3 of the Fe1–Fe2 pairs at 2.88 Å", "energy_meV_per_magnetic_atom": 102}, {"order": "spins opposed in all of the Fe1–Fe3 pairs at 2.47 Å, none of the Fe2–Fe3 pairs at 2.49 Å and all of the Fe1–Fe2 pairs at 2.88 Å", "energy_meV_per_magnetic_atom": 145}]}, "ground_state": {"method": "r²SCAN", "program": "dft", "energy_above_hull_meV_per_atom": 71}, "notes_on_the_results": {"notes": ["By their coarse meshes of k-points, the list's energies can be several meV off.", "The polarisation is averaged over about 0.1 eV, and is negative since it favours the minority spin.", "In a separate calculation of its elastic constants at 0 K, a strain lowered the structure's energy, so it came out mechanically unstable. These values are for it undistorted.", "This is the lowest state found from 13 collinear starts. The list's distances and energies, per Fe or Ni atom, are from rougher runs with fewer k-points, on the structure relaxed from parallel spins. With the two compared states relaxed and with the full k-points, the best other state lies 34 meV per Fe or Ni atom higher. The list leaves out further states, from +115 up."]}}